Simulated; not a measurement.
{"material": "Bi(0001) on Sc₂O₃(110) (bixbyite structure)", "family": "metal films on oxides and halides", "design": {"metal": "Bi(0001)", "substrate": "Sc2O3(110)"}, "interface": "Bi(0001) on Sc₂O₃(110) (bixbyite structure)", "metal_structure": "α-arsenic", "model": "A clean film on a clean face, at 0 K. It is strained to a common cell with at least six of its atoms to a layer, and never to a smaller one or a multiple of that, even where the two lattices match, so it usually meets the face at many different sites. The work of adhesion is the work to part them, or twice the metal's surface energy if that is less. The contact angle follows from it by the Young–Dupré equation.", "method": "r²SCAN+rVV10 with PAW at 450 eV, in the DFT code. The learned potential PET-MAD searched for the face's reconstruction and the film's placing, and DFT relaxed the lowest that it found, with the ceramic's lower half held and the film's outer layers rigid. There is no dipole correction. Each material's crystal and surface energy, and an insulator's band edges, were calculated once beforehand, and aren't among this design's timed runs.", "check_against_measurements": {"summary": "The work of adhesion was compared with published wetting, mostly read at second hand (Harding 1970, Ogino 1973, Li 1992, Gladkikh 2015, and others). Nearly all is of liquid drops, whose works were divided by 0.78, the median ratio of the liquids' measured tensions to the calculated surface energies. On 46 pairs, changes were 0.73 J/m² off, against 0.84 for predicting none, but changes of substrate alone were no better than predicting none, and Fe, Co and Ni on silica came out about 1 J/m² too low. So the least change is supported only for a change of metal. A single contact angle, fitted to all pairs, does better, at 0.60. Pairs that reacted in the laboratory were left out, though some are allowed here, such as Ti on MgO. The angle was not scored, and the height and the barrier are unchecked. Three pairs that were found later, on Y₂O₃ and BaTiO₃, were missed by 0.4 to 0.6 J/m², and leave those figures nearly as they are. Only 16 of the listed crystals were compared, so the rest are unchecked, as are films of Sb, Bi and compounds.", "properties": {"work of adhesion": {"bar": "missed, with an error in a change of 0.73 J/m² where at most 0.45 was allowed, and 73% of signs right where 80% were needed", "least_change_taken_as_resolved": "0.8 J/m²"}}, "failed": {"a work of adhesion's change between two substrates": "an error in a change of 0.68 J/m², against a bar of 0.45 and 0.60 for predicting no change"}}, "warnings": ["To fit the cell, the film is strained by over 7% in one direction, far more than a thick film would hold. The work to part is that strained film's, while the metal's surface energy, which sets the contact angle and caps the work of adhesion, is the unstrained one.", "There is no spin–orbit coupling, which weakens the bonds of metallic bismuth, and lowers the conduction edge of a compound of lead or bismuth."], "work_of_adhesion_J_per_m2": 0.41, "work_to_part_J_per_m2": 0.41, "work_to_part_before_sides_relax_J_per_m2": 0.48, "work_to_part_by_PET_MAD_J_per_m2": 0.2, "given_back_as_sides_relax_J_per_m2": {"film": 0.03, "ceramic": 0.03}, "contact_angle_degrees": 71, "metal_surface_energy_J_per_m2": 0.31, "ceramic_surface_energy_mean_of_both_faces_J_per_m2": 1.65, "first_layer_above_highest_ceramic_atom_angstrom": 2.55, "first_layer_to_nearest_ceramic_atom": {"Bi–Sc": {"least_angstrom": 3.19, "mean_angstrom": 3.44, "film_atoms": 8, "film_atoms_near_the_least": 5, "near_means_within_angstrom": 0.35}, "Bi–O": {"least_angstrom": 2.47, "mean_angstrom": 3.29, "film_atoms": 8, "film_atoms_near_the_least": 1, "near_means_within_angstrom": 0.35}}, "in_the_top_angstrom_of_a_cell_of_the_bare_face": "6 O and 4 Sc", "area_angstrom2": 136.2, "film_principal_strains": [0.0442, -0.0788], "angle_as_laid_between_film_shortest_in_plane_bond_and_face_shortest_repeat_degrees": 0.0, "k_mesh": [3, 2, 1], "electron_barrier_with_HSE06_edges_eV": 2.89, "ceramic_HSE06_gap_on_its_mesh_eV": 5.7, "barrier_range_over_the_middle_atoms_eV": 0.22, "barrier_definition": "The bulk's HSE06 conduction edge, lined up on the electrostatic potential at the slab's middle atoms, less the slab's r²SCAN+rVV10 Fermi level. The range is the span of those atoms' line-ups. That span is between single sites of a thin, relaxed slab, and isn't the mean's error. In 173 test designs the innermost atoms alone moved the mean by at most about 0.25 eV.", "bulk_HSE06_and_r2SCAN_edges_seconds_on_16_CPUs": 738, "crystals": ["Bi is indexed in R-3m, with a = 4.521 Å, c = 12.034 Å, as DFT relaxed it. It started from the Crystallography Open Database's entry 9009658, which PET-MAD relaxed first."], "structure_relaxed_by_PET_MAD": {"cell_angstrom": [[8.498, 0.0, 0.0], [2.833, 16.025, 0.0], [0.0, 0.0, 36.373]], "elements": ["Sc", "Sc", "O", "O", "O", "O", "O", "O", "Sc", "Sc", "Sc", "Sc", "O", "O", "O", "O", "O", "O", "Sc", "Sc", "O", "O", "Sc", "Sc", "O", "O", "O", "O", "Sc", "Sc", "Sc", "Sc", "O", "O", "O", "O", "Sc", "Sc", "O", "O", "Sc", "Sc", "O", "O", "O", "O", "O", "O", "Sc", "Sc", "Sc", "Sc", "O", "O", "O", "O", "O", "O", "Sc", "Sc", "O", "O", "Sc", "Sc", "O", "O", "O", "O", "Sc", "Sc", "Sc", "Sc", "O", "O", "O", "O", "Sc", "Sc", "O", "O", "Sc", "Sc", "O", "O", "O", "O", "O", "O", "Sc", "Sc", "Sc", "Sc", "O", "O", "O", "O", "O", "O", "Sc", "Sc", "O", "O", "Sc", "Sc", "O", "O", "O", "O", "Sc", "Sc", "Sc", "Sc", "O", "O", "O", "O", "Sc", "Sc", "O", "O", "Sc", "Sc", "O", "O", "O", "O", "O", "O", "Sc", "Sc", "Sc", "Sc", "O", "O", "O", "O", "O", "O", "Sc", "Sc", "O", "O", "Sc", "Sc", "O", "O", "O", "O", "Sc", "Sc", "Sc", "Sc", "O", "O", "O", "O", "Sc", "Sc", "O", "O", "Bi", "Bi", "Bi", "Bi", "Bi", "Bi", "Bi", "Bi", "Bi", "Bi", "Bi", "Bi", "Bi", "Bi", "Bi", "Bi", "Bi", "Bi", "Bi", "Bi", "Bi", "Bi", "Bi", "Bi", "Bi", "Bi", "Bi", "Bi", "Bi", "Bi", "Bi", "Bi", "Bi", "Bi", "Bi", "Bi", "Bi", "Bi", "Bi", "Bi", "Bi", "Bi", "Bi", "Bi", "Bi", "Bi", "Bi", "Bi"], "positions_angstrom": [[1.056, 5.086, 5.617], [6.721, 13.098, 5.617], [5.356, 1.201, 5.5], [2.523, 9.213, 5.5], [4.778, 6.732, 5.508], [10.444, 14.744, 5.508], [8.932, 7.026, 5.58], [6.099, 15.039, 5.58], [4.031, 2.662, 5.794], [9.697, 10.674, 5.794], [6.845, 6.725, 5.796], [4.013, 14.737, 5.796], [0.856, 0.672, 5.874], [6.522, 8.684, 5.874], [7.66, 4.728, 5.83], [4.827, 12.741, 5.83], [2.112, 3.327, 5.669], [7.778, 11.339, 5.669], [7.277, 0.722, 5.96], [4.444, 8.734, 5.96], [4.845, 3.979, 7.0], [10.511, 11.991, 7.0], [1.596, 7.855, 7.01], [7.261, 15.867, 7.01], [2.138, 5.746, 7.156], [7.804, 13.758, 7.156], [7.808, 2.316, 7.304], [4.976, 10.328, 7.304], [4.238, 5.977, 7.326], [9.903, 13.99, 7.326], [1.361, 2.012, 7.245], [7.027, 10.024, 7.245], [3.474, 1.665, 7.42], [9.14, 9.677, 7.42], [6.303, 6.198, 7.683], [3.47, 14.211, 7.683], [6.873, 4.112, 7.621], [4.04, 12.124, 7.621], [3.655, 7.965, 7.674], [9.321, 15.977, 7.674], [4.021, 3.147, 8.888], [9.687, 11.16, 8.888], [0.818, 0.73, 8.933], [6.483, 8.743, 8.933], [9.319, 7.304, 8.915], [6.487, 15.316, 8.915], [1.894, 3.238, 8.996], [7.559, 11.25, 8.996], [1.614, 5.288, 9.134], [7.28, 13.3, 9.134], [7.296, 1.279, 9.107], [4.464, 9.291, 9.107], [8.089, 4.862, 9.195], [5.256, 12.874, 9.195], [3.776, 5.174, 9.267], [9.442, 13.186, 9.267], [6.062, 3.002, 9.269], [3.229, 11.015, 9.269], [7.292, 6.878, 9.362], [4.459, 14.89, 9.362], [6.336, 0.096, 10.507], [3.503, 8.108, 10.507], [1.61, 1.864, 10.559], [7.275, 9.876, 10.559], [3.761, 2.042, 10.587], [9.427, 10.054, 10.587], [6.078, 5.863, 10.77], [3.245, 13.876, 10.77], [7.081, 16.023, 10.808], [9.914, 8.01, 10.808], [7.076, 4.009, 10.836], [4.243, 12.021, 10.836], [8.086, 2.149, 10.91], [5.254, 10.161, 10.91], [1.897, 5.97, 11.083], [7.562, 13.982, 11.083], [4.046, 6.153, 11.085], [9.712, 14.165, 11.085], [7.829, 7.912, 11.157], [4.996, 15.924, 11.157], [6.879, 1.144, 12.324], [4.048, 9.163, 12.325], [8.087, 4.989, 12.414], [5.252, 13.002, 12.422], [1.899, 2.81, 12.417], [7.562, 10.829, 12.417], [6.072, 3.134, 12.479], [3.24, 11.149, 12.482], [6.884, 6.72, 12.57], [4.048, 14.73, 12.577], [4.039, 2.712, 12.594], [9.704, 10.734, 12.594], [3.759, 4.771, 12.663], [9.421, 12.788, 12.671], [4.844, 0.719, 12.732], [2.013, 8.736, 12.727], [4.848, 7.282, 12.732], [10.51, 15.293, 12.737], [1.614, 4.865, 12.847], [7.276, 12.886, 12.857], [4.869, 16.003, 13.997], [7.702, 8.0, 13.988], [7.283, 3.848, 14.051], [4.446, 11.862, 14.068], [7.817, 1.773, 14.064], [4.988, 9.789, 14.063], [2.168, 6.336, 14.263], [7.828, 14.346, 14.278], [1.41, 1.995, 14.286], [7.08, 10.023, 14.287], [4.248, 6.005, 14.284], [9.904, 14.017, 14.305], [6.334, 5.667, 14.37], [3.492, 13.677, 14.378], [3.497, 2.224, 14.592], [9.166, 10.242, 14.59], [4.034, 0.139, 14.534], [9.701, 8.164, 14.521], [0.82, 4.008, 14.651], [6.483, 12.024, 14.668], [6.858, 7.113, 15.807], [4.015, 15.113, 15.827], [3.658, 4.711, 15.919], [9.311, 12.729, 15.943], [6.432, 3.253, 15.864], [3.614, 11.261, 15.893], [4.74, 7.24, 15.904], [10.4, 15.25, 15.922], [7.267, 1.26, 16.082], [4.441, 9.282, 16.083], [1.648, 5.295, 16.136], [7.304, 13.291, 16.18], [5.203, 0.874, 16.199], [2.379, 8.884, 16.183], [0.928, 1.186, 16.168], [6.606, 9.201, 16.166], [8.916, 7.006, 16.23], [6.077, 15.011, 16.246], [4.369, 2.821, 16.455], [10.051, 10.853, 16.469], [9.19, 4.093, 17.458], [6.377, 12.064, 17.516], [4.49, 5.799, 17.446], [10.154, 13.809, 17.494], [6.578, 5.997, 17.47], [3.747, 13.993, 17.482], [3.159, 1.756, 17.815], [8.842, 9.734, 17.832], [7.07, 4.005, 17.604], [4.205, 12.001, 17.687], [7.034, 15.983, 17.67], [9.9, 7.977, 17.644], [2.592, 6.376, 17.818], [8.248, 14.415, 17.854], [7.623, 1.978, 17.984], [4.798, 9.934, 17.999], [1.144, 2.233, 17.851], [6.811, 10.193, 17.87], [5.051, 3.932, 18.109], [2.197, 11.939, 18.113], [17.38, 11.668, 20.603], [13.091, 11.726, 20.906], [10.645, 15.652, 20.793], [14.897, 15.678, 20.929], [12.39, 19.578, 20.961], [16.597, 19.582, 20.685], [14.048, 23.792, 20.753], [18.367, 23.716, 20.647], [10.927, 10.327, 22.409], [15.321, 10.27, 22.364], [12.768, 14.315, 22.508], [17.088, 14.173, 22.402], [14.63, 18.274, 22.549], [18.744, 18.188, 22.496], [16.266, 22.285, 22.228], [11.989, 22.331, 22.359], [8.684, 8.542, 25.249], [12.933, 8.542, 25.249], [10.454, 12.548, 25.249], [14.703, 12.548, 25.249], [12.225, 16.554, 25.249], [16.474, 16.554, 25.249], [13.995, 20.56, 25.249], [18.244, 20.56, 25.249], [16.946, 11.212, 26.862], [12.697, 11.212, 26.862], [10.218, 15.218, 26.862], [14.467, 15.218, 26.862], [11.989, 19.225, 26.862], [16.238, 19.225, 26.862], [13.759, 23.231, 26.862], [18.008, 23.231, 26.862], [10.69, 9.877, 29.26], [14.939, 9.877, 29.26], [12.461, 13.883, 29.26], [16.71, 13.883, 29.26], [14.231, 17.889, 29.26], [18.48, 17.889, 29.26], [16.002, 21.895, 29.26], [11.752, 21.895, 29.26], [8.684, 8.542, 30.873], [12.933, 8.542, 30.873], [10.454, 12.548, 30.873], [14.703, 12.548, 30.873], [12.225, 16.554, 30.873], [16.474, 16.554, 30.873], [13.995, 20.56, 30.873], [18.244, 20.56, 30.873]]}, "structure_relaxed_by_DFT": {"cell_angstrom": [[8.498, 0.0, 0.0], [2.833, 16.025, 0.0], [0.0, 0.0, 36.373]], "elements": ["Sc", "Sc", "O", "O", "O", "O", "O", "O", "Sc", "Sc", "Sc", "Sc", "O", "O", "O", "O", "O", "O", "Sc", "Sc", "O", "O", "Sc", "Sc", "O", "O", "O", "O", "Sc", "Sc", "Sc", "Sc", "O", "O", "O", "O", "Sc", "Sc", "O", "O", "Sc", "Sc", "O", "O", "O", "O", "O", "O", "Sc", "Sc", "Sc", "Sc", "O", "O", "O", "O", "O", "O", "Sc", "Sc", "O", "O", "Sc", "Sc", "O", "O", "O", "O", "Sc", "Sc", "Sc", "Sc", "O", "O", "O", "O", "Sc", "Sc", "O", "O", "Sc", "Sc", "O", "O", "O", "O", "O", "O", "Sc", "Sc", "Sc", "Sc", "O", "O", "O", "O", "O", "O", "Sc", "Sc", "O", "O", "Sc", "Sc", "O", "O", "O", "O", "Sc", "Sc", "Sc", "Sc", "O", "O", "O", "O", "Sc", "Sc", "O", "O", "Sc", "Sc", "O", "O", "O", "O", "O", "O", "Sc", "Sc", "Sc", "Sc", "O", "O", "O", "O", "O", "O", "Sc", "Sc", "O", "O", "Sc", "Sc", "O", "O", "O", "O", "Sc", "Sc", "Sc", "Sc", "O", "O", "O", "O", "Sc", "Sc", "O", "O", "Bi", "Bi", "Bi", "Bi", "Bi", "Bi", "Bi", "Bi", "Bi", "Bi", "Bi", "Bi", "Bi", "Bi", "Bi", "Bi", "Bi", "Bi", "Bi", "Bi", "Bi", "Bi", "Bi", "Bi", "Bi", "Bi", "Bi", "Bi", "Bi", "Bi", "Bi", "Bi", "Bi", "Bi", "Bi", "Bi", "Bi", "Bi", "Bi", "Bi", "Bi", "Bi", "Bi", "Bi", "Bi", "Bi", "Bi", "Bi"], "positions_angstrom": [[1.056, 5.086, 5.617], [6.721, 13.098, 5.617], [5.356, 1.201, 5.5], [2.523, 9.213, 5.5], [4.778, 6.732, 5.508], [10.444, 14.744, 5.508], [8.932, 7.026, 5.58], [6.099, 15.039, 5.58], [4.031, 2.662, 5.794], [9.697, 10.674, 5.794], [6.845, 6.725, 5.796], [4.013, 14.737, 5.796], [0.856, 0.672, 5.874], [6.522, 8.684, 5.874], [7.66, 4.728, 5.83], [4.827, 12.741, 5.83], [2.112, 3.327, 5.669], [7.778, 11.339, 5.669], [7.277, 0.722, 5.96], [4.444, 8.734, 5.96], [4.845, 3.979, 7.0], [10.511, 11.991, 7.0], [1.596, 7.855, 7.01], [7.261, 15.867, 7.01], [2.138, 5.746, 7.156], [7.804, 13.758, 7.156], [7.808, 2.316, 7.304], [4.976, 10.328, 7.304], [4.238, 5.977, 7.326], [9.903, 13.99, 7.326], [1.361, 2.012, 7.245], [7.027, 10.024, 7.245], [3.474, 1.665, 7.42], [9.14, 9.677, 7.42], [6.303, 6.198, 7.683], [3.47, 14.211, 7.683], [6.873, 4.112, 7.621], [4.04, 12.124, 7.621], [3.655, 7.965, 7.674], [9.321, 15.977, 7.674], [4.021, 3.147, 8.888], [9.687, 11.16, 8.888], [0.818, 0.73, 8.933], [6.483, 8.743, 8.933], [9.319, 7.304, 8.915], [6.487, 15.316, 8.915], [1.894, 3.238, 8.996], [7.559, 11.25, 8.996], [1.614, 5.288, 9.134], [7.28, 13.3, 9.134], [7.296, 1.279, 9.107], [4.464, 9.291, 9.107], [8.089, 4.862, 9.195], [5.256, 12.874, 9.195], [3.776, 5.174, 9.267], [9.442, 13.186, 9.267], [6.062, 3.002, 9.269], [3.229, 11.015, 9.269], [7.292, 6.878, 9.362], [4.459, 14.89, 9.362], [6.336, 0.096, 10.507], [3.503, 8.108, 10.507], [1.61, 1.864, 10.559], [7.275, 9.876, 10.559], [3.761, 2.042, 10.587], [9.427, 10.054, 10.587], [6.078, 5.863, 10.77], [3.245, 13.876, 10.77], [7.081, 16.023, 10.808], [9.914, 8.01, 10.808], [7.076, 4.009, 10.836], [4.243, 12.021, 10.836], [8.086, 2.149, 10.91], [5.254, 10.161, 10.91], [1.897, 5.97, 11.083], [7.562, 13.982, 11.083], [4.046, 6.153, 11.085], [9.712, 14.165, 11.085], [7.829, 7.912, 11.157], [4.996, 15.924, 11.157], [6.876, 1.143, 12.321], [4.043, 9.162, 12.322], [8.09, 4.99, 12.406], [5.254, 13.001, 12.415], [1.895, 2.81, 12.41], [7.558, 10.826, 12.413], [6.069, 3.137, 12.475], [3.236, 11.15, 12.478], [6.882, 6.719, 12.569], [4.044, 14.726, 12.573], [4.038, 2.712, 12.588], [9.702, 10.73, 12.593], [3.762, 4.768, 12.66], [9.423, 12.784, 12.666], [4.842, 0.716, 12.726], [2.01, 8.731, 12.726], [4.846, 7.284, 12.732], [10.506, 15.294, 12.737], [1.616, 4.865, 12.842], [7.277, 12.882, 12.852], [4.862, 16.006, 13.984], [7.696, 8.0, 13.984], [7.286, 3.849, 14.044], [4.446, 11.861, 14.063], [7.82, 1.772, 14.052], [4.989, 9.786, 14.052], [2.169, 6.336, 14.26], [7.828, 14.343, 14.271], [1.409, 1.995, 14.276], [7.078, 10.02, 14.283], [4.248, 6.005, 14.281], [9.901, 14.013, 14.301], [6.332, 5.661, 14.363], [3.488, 13.67, 14.367], [3.491, 2.225, 14.581], [9.16, 10.242, 14.585], [4.032, 0.137, 14.527], [9.698, 8.165, 14.527], [0.823, 4.006, 14.637], [6.481, 12.02, 14.658], [6.854, 7.118, 15.799], [4.01, 15.117, 15.809], [3.667, 4.71, 15.908], [9.311, 12.725, 15.93], [6.447, 3.256, 15.865], [3.61, 11.258, 15.885], [4.737, 7.238, 15.895], [10.398, 15.251, 15.909], [7.276, 1.261, 16.067], [4.439, 9.279, 16.069], [1.646, 5.298, 16.118], [7.297, 13.292, 16.162], [5.213, 0.868, 16.167], [2.377, 8.878, 16.175], [0.923, 1.187, 16.159], [6.594, 9.204, 16.161], [8.911, 7.007, 16.228], [6.074, 15.015, 16.23], [4.379, 2.814, 16.422], [10.05, 10.848, 16.458], [9.193, 4.064, 17.417], [6.366, 12.048, 17.482], [4.485, 5.804, 17.429], [10.151, 13.811, 17.474], [6.579, 5.977, 17.446], [3.745, 13.978, 17.446], [3.168, 1.76, 17.77], [8.827, 9.737, 17.808], [7.089, 3.996, 17.611], [4.21, 12.001, 17.677], [7.039, 15.987, 17.644], [9.892, 7.98, 17.642], [2.598, 6.382, 17.792], [8.25, 14.419, 17.822], [7.617, 1.973, 17.982], [4.781, 9.924, 17.989], [1.148, 2.213, 17.852], [6.791, 10.178, 17.88], [5.055, 3.922, 18.107], [2.193, 11.936, 18.113], [17.304, 11.57, 20.437], [12.952, 11.596, 20.837], [10.509, 15.594, 20.66], [14.73, 15.543, 20.809], [12.26, 19.516, 20.876], [16.459, 19.427, 20.526], [13.962, 23.672, 20.698], [18.252, 23.606, 20.494], [10.777, 10.221, 22.346], [15.237, 10.163, 22.23], [12.593, 14.198, 22.404], [16.946, 14.074, 22.265], [14.471, 18.139, 22.449], [18.612, 18.088, 22.396], [16.177, 22.143, 22.128], [11.846, 22.25, 22.284], [8.757, 8.619, 24.887], [13.006, 8.619, 24.887], [10.528, 12.625, 24.887], [14.777, 12.625, 24.887], [12.298, 16.631, 24.887], [16.547, 16.631, 24.887], [14.069, 20.637, 24.887], [18.318, 20.637, 24.887], [17.02, 11.29, 26.5], [12.77, 11.29, 26.5], [10.292, 15.296, 26.5], [14.541, 15.296, 26.5], [12.062, 19.302, 26.5], [16.311, 19.302, 26.5], [13.833, 23.308, 26.5], [18.082, 23.308, 26.5], [10.764, 9.954, 28.898], [15.013, 9.954, 28.898], [12.534, 13.96, 28.898], [16.784, 13.96, 28.898], [14.305, 17.967, 28.898], [18.554, 17.967, 28.898], [16.075, 21.973, 28.898], [11.826, 21.973, 28.898], [8.757, 8.619, 30.511], [13.006, 8.619, 30.511], [10.528, 12.625, 30.511], [14.777, 12.625, 30.511], [12.298, 16.631, 30.511], [16.547, 16.631, 30.511], [14.069, 20.637, 30.511], [18.318, 20.637, 30.511]]}, "run_times": ["search of a film's placings with PET-MAD (208 atoms): 175 s on 16 vCPUs (AMD EPYC).", "r²SCAN+rVV10 relaxation of a slab, 5 runs (48 to 208 atoms): 48 to 1,273 s each on 16 vCPUs (AMD EPYC, Intel Xeon).", "r²SCAN+rVV10 levels of a slab (208 atoms): 201 s on 16 vCPUs (AMD EPYC)."]}